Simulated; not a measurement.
{"formula": "Na2BeGeO4", "space_group": "P2_1/c", "property": "Bader charges", "method": {"name": "r²SCAN, with Bader's analysis of the density", "program": "our DFT code", "known_error": "In our tests on over 100 crystals, our DFT code's and VASP's mean charges of an element differed by 0.01 e in the median, and by about 0.3 e at most, in perchlorates, where our DFT code's match a calculation with all the electrons."}, "notes": ["Sites are numbered by element in the order of the structure's list, and are given only where an element's atoms differ by 0.05 e or more.", "A Bader charge is not an oxidation state: in a salt it's usually smaller, and in an alloy it also counts how the atoms share the space.", "Our own script averages the atoms' charges, and gives any maximum of the density on a bond between two like atoms of a non-metal or metalloid to those atoms.", "The remaining notes are on the crystal's structure and ground state.", "The gap in r²SCAN is typically 20 to 30% too narrow, by our tests."], "values": {"mean_charges_e": {"Na": 0.87, "Be": 1.76, "Ge": 2.43, "O": -1.48}, "charges_of_unlike_sites_e": {"O1": -1.42, "O2": -1.5, "O3": -1.5, "O4": -1.52}, "mean_basin_volumes_Å3": {"Na": 8.3, "Be": 1.4, "Ge": 7.9, "O": 16.3}}, "structure": {"cell": {"a": 7.221, "b": 4.996, "c": 10.088, "beta": 90.29}, "sites": [["Na", "4e", 0.0009, 0.2096, 0.3906], ["Na", "4e", 0.2606, 0.6844, 0.3627], ["Be", "4e", 0.4995, 0.6566, 0.0871], ["Ge", "4e", 0.279, 0.1557, 0.1601], ["O", "4e", 0.0517, 0.2379, 0.1222], ["O", "4e", 0.3123, 0.6882, 0.6269], ["O", "4e", 0.3142, 0.218, 0.3306], ["O", "4e", 0.4545, 0.171, 0.5747]], "relaxed_in": "r²SCAN", "starting_structure": "a calculated one from the Materials Project"}, "ground_state": {"method": "r²SCAN", "program": "our DFT code", "energy_above_hull_meV_per_atom": 0, "magnetic_order": "none"}, "run_times": {"this_property": ["Our DFT code, r²SCAN single point with Bader charges (32 atoms, 108 k-points): 23 s on 16 vCPUs (Intel Xeon)."]}}